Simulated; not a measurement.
{"formula": "La4Zr3O12", "space_group": "P1", "property": "doping limits", "method": {"name": "r²SCAN supercells of the charged native defects, at one k-point, corrected for their size, and set against HSE06's band edges", "program": "VASP 6.6.1, with our DFT code for the band edges and the permittivity, and pydefect 0.10.1 for the correction", "known_error": "Where two crystals' limits differed by 0.75 eV or more, the one with the lower value had reached the higher measured carrier density in 26 of 26 p-type pairs, mostly against three oxides, and 36 of 47 n-type ones, and in wide gaps the limits can be too hopeful by 0.7 eV or more."}, "notes": ["The limits are from vacancies of La, Zr and O; interstitial La, Zr and O; the antisites O on La, O on Zr, La on O, Zr on O, Zr on La and La on Zr. Of the sites of La and O, only three each were calculated. Net charges are in brackets, with any spin. With its electrons paired, each is taken at its usual charges, or, if it has none, at growing charges of both signs, up to one that is too great for it, and beyond 4 only as far as its ions' full charges lead. Unpaired electrons are tried where one of those states has a level for them. A listed state needn't be the defect's stable one anywhere in the gap, and at a high charge may include carriers that the host traps beside it. The supercell has 57 atoms, and its images lie 9.5 Å apart. There, at one mean-value k-point, away from Γ, VASP relaxed 157 defect structures with PBEsol, and then, with r²SCAN, each defect's best at each charge that it held. A relaxation stops, often at its first step in the second functional, once it is predicted to gain under 4 meV more in the first or 8 meV in the second, and that gain is counted. One that runs out of steps may have up to 50 meV left. The size correction (after Kumagai and Oba) uses a static permittivity of 22 to 30 by axis.", "A limit is the Fermi level at which the first of these native defects costs nothing, and says nothing of whether a dopant dissolves or is shallow.", "The remaining notes are on the crystal's structure and ground state.", "The gap in r²SCAN is typically 20 to 30% too narrow, by our tests."], "caution": "Some of these results are doubtful; see the notes after them.", "structure": {"cell": {"a": 6.622, "b": 6.635, "c": 6.638, "alpha": 98.03, "beta": 98.81, "gamma": 100.44}, "sites": [["La", "1a", 0, 0, 0], ["La", "1a", 0.0981, 0.2662, 0.5671], ["La", "1a", 0.4024, 0.788, 0.7201], ["La", "1a", 0.5629, 0.0938, 0.2636], ["Zr", "1a", 0.3245, 0.5352, 0.1561], ["Zr", "1a", 0.7177, 0.4068, 0.8758], ["Zr", "1a", 0.8445, 0.7008, 0.4631], ["O", "1a", 0.023, 0.3791, 0.9584], ["O", "1a", 0.1016, 0.9446, 0.6737], ["O", "1a", 0.1052, 0.5824, 0.4159], ["O", "1a", 0.275, 0.2513, 0.2676], ["O", "1a", 0.2855, 0.81, 0.0546], ["O", "1a", 0.3974, 0.4544, 0.8392], ["O", "1a", 0.5244, 0.7588, 0.4076], ["O", "1a", 0.6384, 0.0971, 0.9184], ["O", "1a", 0.663, 0.4872, 0.1846], ["O", "1a", 0.7522, 0.3183, 0.5696], ["O", "1a", 0.7701, 0.6994, 0.7692], ["O", "1a", 0.8801, 0.9529, 0.3097]], "relaxed_in": "r²SCAN", "starting_structure": "a guess, made by putting other elements into another crystal's structure, and relaxing or resizing it with learned potentials"}, "values": {"host_band_gap_eV": 5.47, "p_type_limit_above_valence_band_eV": 1.57, "n_type_limit_below_conduction_band_eV": 1.49, "growth_for_these_limits": "the best for each doping"}, "ground_state": {"method": "r²SCAN", "program": "our DFT code", "energy_above_hull_meV_per_atom": 65, "magnetic_order": "none"}, "notes_on_the_results": {"notes": ["Aligned by the mean electrostatic potential, HSE06's valence-band top lies 0.70 eV below r²SCAN's, and its conduction-band bottom 0.38 eV above r²SCAN's, whose gap is 4.39 eV with the supercell's settings. HSE06 can make a gap this wide too narrow, and both limits too hopeful. In our tests the limits were up to 0.7 eV too hopeful in main-group oxides and nitrides, and the gaps fell shortest in salts, while those of titanates and a tantalate were about right. The chemical potentials are bounded by the crystal's competing phases, calculated in our DFT code with r²SCAN at 0 K, and by O₂ at 1000 K and 1 bar, with free energies from CODATA and the NIST-JANAF tables. Any lower form of its own formula is ignored. These energies put the crystal 65 meV per atom above its competing phases of other formulas, so it is taken as level with them, which narrows the chemical potentials' range or fixes them. No growth is in equilibrium with so unstable a crystal. Its own atoms' chemical potentials are on average 0.07 eV higher than those that are used, and one element's may be many times that, which could shift a limit either way.", "p-type limit: 1.57 eV, counted from the valence-band top into the gap. With the Fermi level there, the O vacancy (2+) costs nothing. This is with chemical potentials, counted from the elements at 0 K, of −7.56 eV for La, −9.50 eV for Zr and −1.10 eV for O, in equilibrium with O₂ gas at 1000 K and 1 bar, solid La₂O₃ from the Materials Project and solid La₂Zr₂O₇ from the Materials Project.", "In that growth, with the Fermi level at the valence-band top, the formation energies, in the order in which the donors would pin it, are −3.14 eV for the O vacancy (2+), −1.45 eV for Zr on La (+), −3.41 eV for interstitial Zr (4+), −4.62 eV for Zr on O (6+), −3.22 eV for La on O (5+), −3.45 eV for La on O (6+, spin 1/2), −0.84 eV for interstitial La (3+), −1.32 eV for Zr on O (5+, spin 1/2), 0.25 eV for La on O (4+, spin 1/2), 0.22 eV for interstitial Zr (3+, spin 1/2), 1.17 eV for O on La (4+, spin 1/2), 1.97 eV for Zr on O (4+), 2.47 eV for O on Zr (5+, spin 1/2), 2.20 eV for O on Zr (4+), 1.97 eV for O on La (3+, spin 1), 0.92 eV for the O vacancy (+, spin 1/2), 2.76 eV for O on Zr (3+, spin 1/2), 3.03 eV for O on La (2+, spin 1/2), 4.67 eV for La on O (3+), 3.26 eV for interstitial La (2+, spin 1/2), 5.50 eV for Zr on O (3+, spin 1/2), 4.44 eV for O on Zr (2+), 8.57 eV for La on O (2+, spin 1/2), 4.49 eV for O on La (+), 9.33 eV for Zr on O (2+, spin 1), 5.46 eV for O on Zr (+, spin 1/2), 12.90 eV for La on O (+) and 13.61 eV for Zr on O (+, spin 1/2). Where a defect costs more at a greater charge, by these energies it never takes that charge with the Fermi level in the gap. Around the O vacancy (2+), its 3 nearest Zr (at first 2.15 to 2.30 Å away) move about 0.25 Å outwards, and its nearest O (at first 2.56 Å away) moves about 0.4 Å inwards.", "n-type limit: 1.49 eV, counted from the conduction-band bottom into the gap. With the Fermi level there, La on Zr (−) costs nothing. This is with chemical potentials, counted from the elements at 0 K, of −0.50 eV for La, −0.09 eV for Zr and −5.80 eV for O, in equilibrium with solid La₂O₃ from the Materials Project, solid La₂Zr₂O₇ from the Materials Project and solid Zr₃O from the Materials Project.", "In that growth, with the Fermi level at the conduction-band bottom, the formation energies, in the order in which the acceptors would pin it, are −1.49 eV for La on Zr (−), −1.70 eV for interstitial O (2−), −1.58 eV for O on La (5−), −0.33 eV for the La vacancy (3−), −0.32 eV for the Zr vacancy (4−), −0.40 eV for O on Zr (6−), 3.02 eV for O on Zr (5−, spin 1/2), 2.48 eV for O on La (4−, spin 1/2), 2.98 eV for Zr on O (4−), 2.51 eV for Zr on O (3−, spin 1/2), 3.10 eV for La on O (3−), 2.25 eV for Zr on O (2−), 3.70 eV for the Zr vacancy (3−, spin 1/2), 5.77 eV for O on Zr (4−), 5.32 eV for O on La (3−), 3.59 eV for La on O (2−, spin 1/2), 3.74 eV for the La vacancy (2−, spin 1/2), 2.85 eV for Zr on O (−, spin 1/2), 9.25 eV for O on Zr (3−, spin 1/2), 8.78 eV for O on La (2−, spin 1/2), 4.43 eV for La on O (−, spin 1), 12.78 eV for O on Zr (2−), 13.50 eV for O on La (−) and 16.70 eV for O on Zr (−, spin 1/2). Where a defect costs more at a greater charge, by these energies it never takes that charge with the Fermi level in the gap. For a lower form of O on La (−) and a lower form of O on Zr (6−) there is only a rough estimate from PBEsol, by which each would pin the Fermi level later. La on Zr (−) has 7 O at 2.37 to 2.63 Å, where Zr had 7 O at 2.07 to 2.72 Å.", "A hole or an electron in a wide orbital that is made of a band's own states is taken to move with that band's edge from r²SCAN to HSE06. The formation energies above include that change, which is 0.70 eV for O on Zr (5+, spin 1/2) and 0.77 eV for Zr on O (4−).", "The remaining notes are on the crystal's structure and ground state.", "Another structure of this formula, one built by analogy with a form of Y₄Zr₃O₁₂, in space group P-1, lies 24 meV per atom below the crystal."]}, "run_times": {"this_property": ["Our DFT code, r²SCAN single point (19 atoms, 36 k-points): 22 s on 4 vCPUs (AMD EPYC).", "Our DFT code, HSE06 single point with band energies (19 atoms, 3×3×3 k-mesh, bands at 6 k-points): 2.9 min on 16 vCPUs (AMD EPYC).", "Our DFT code, r²SCAN single point with band energies (19 atoms, 75 k-points, bands at 4 k-points): 12 s on 16 vCPUs (AMD EPYC).", "Our DFT code, r²SCAN DFPT Γ-point phonons, permittivity and Born charges with their ground state (19 atoms, 36 k-points, further k-points of its own for the field's response): 81 s on 16 vCPUs (AMD EPYC).", "pydefect, finite-size charge corrections, 216 runs: 2 to 5 s each on 4 vCPUs, summing to 9.8 min.", "Its runs, timed or not, include those on the perfect crystal, and any on an element, but not those behind its hull of competing phases."]}}